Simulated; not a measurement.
{"formula": "MnSiO3", "space_group": "P2_1/c", "property": "core-level shift in X-ray photoemission", "of": {"line": "Si 2p", "reference": "silicon, in space group 227"}, "method": {"name": "r²SCAN without a U or spin–orbit coupling, with a core electron taken out of one atom in a supercell of 80 atoms, and the valence electrons relaxed (ΔSCF). Our own script subtracts the reference crystal's result", "program": "VASP 6.6.1, with our DFT code and pydefect 0.10.1 for a charged supercell's images", "known_error": "Our only tests on magnets were ten lines of Fe, Co, Ni, NiO, Co₃Sn₂S₂, CuBi₂O₄ and VN (to which r²SCAN gives moments), of which divalent Cu's lay 1.5 eV below the measured one, and the others from 0.7 below to 0.4 above, while in ionic oxides without moments most lines were about 1 eV too high."}, "notes": ["The hole leaves the supercell charged. The screening part includes a correction of +0.64 eV for its periodic images, with the electrons' permittivity of 3.2 to 3.4 that our DFT code gives in PBEsol+U.", "Where Si is bonded to oxygen or fluorine, as here, its line is less sure than usual. In our tests on oxides, a second code's shifts differed from VASP's by 0.3 to 0.5 eV.", "Counted from the valence band's top, as the known error's measurements of such crystals are too, a shift tells as much of that top as of the atom's charge. Counted from the Fermi level, as most spectra are, the line would lie higher by up to that top's real distance from the conduction band. The top is r²SCAN's, whose error differs between kinds of state, so a small shift between two crystals with unlike tops may be the functional's.", "The reference is counted from its valence band's top, so the shift is higher than it would be from its Fermi level, by up to its gap. The reference's hole is corrected for its periodic images, and that is subtracted with it.", "The sites of Si are numbered as the structure lists them, and a value without a site is the mean over its atoms.", "A positive shift is a higher binding energy than the reference's. The initial-state part is from the level's depth in the ground state, and the screening part is positive where the hole is screened less well than in the reference. Satellites, vibrations and surfaces are left out.", "The level's depth is from the crystal's own cell, and the screening part from two runs of the supercell with the same settings, with the hole and without. There the hole's atom is a species of its own, and the others may have softer PAW files.", "The reference was calculated at its measured structure.", "The remaining notes are on the crystal's structure and ground state.", "The measured crystal that matches it was made under high pressure, and may be only metastable at normal pressure.", "In our tests on oxides of divalent Mn or Ni, the gap in r²SCAN with a U was mostly too narrow, by up to 1.8 eV.", "r²SCAN+U can choose the wrong magnetic order, or give one to a crystal that really has none."], "values": {"binding_energy_from_the_valence_band_top_eV": 101.77, "binding_energy_shift_eV": 2.98, "initial_state_part_eV": 0.84, "screening_part_eV": 2.14, "binding_energy_from_the_valence_band_top_by_site_eV": {"Si1": 101.82, "Si2": 101.72}, "binding_energy_shift_by_site_eV": {"Si1": 3.03, "Si2": 2.93}, "initial_state_part_by_site_eV": {"Si1": 0.9, "Si2": 0.78}, "screening_part_by_site_eV": {"Si1": 2.13, "Si2": 2.15}, "counted_from": "the valence band's top", "reference_counted_from": "the valence band's top"}, "structure": {"cell": {"a": 9.616, "b": 9.234, "c": 5.318, "beta": 102.89}, "sites": [["Mn", "4e", 0.2481, 0.0122, 0.4797], ["Mn", "4e", 0.249, 0.649, 0.4836], ["Si", "4e", 0.0505, 0.1653, 0.8004], ["Si", "4e", 0.4552, 0.1628, 0.2414], ["O", "4e", 0.1013, 0.213, 0.1081], ["O", "4e", 0.1225, 0.6593, 0.77], ["O", "4e", 0.1297, 0.0182, 0.7548], ["O", "4e", 0.3722, 0.6615, 0.1945], ["O", "4e", 0.3801, 0.0071, 0.2187], ["O", "4e", 0.3968, 0.2404, 0.4792]], "relaxed_in": "r²SCAN+U (U = 1.7 eV on Mn)", "starting_structure": "a measured one from the Crystallography Open Database"}, "ground_state": {"method": "r²SCAN+U", "program": "our DFT code", "energy_above_hull_meV_per_atom": 0, "magnetic_order": "antiferromagnetic"}, "notes_on_the_results": {"notes": ["The spins were started in the crystal's antiferromagnetic order, but without its U. The reference, silicon, is calculated with no moments allowed, so any shift includes what the moments themselves do."]}, "run_times": {"this_property": ["Our DFT code, PBEsol+U DFPT permittivity and Born charges with their ground state (40 atoms, 54 k-points, further k-points of its own for the field's response, spin-polarised): 5.3 min on 16 vCPUs (AMD EPYC).", "pydefect, image-charge correction, 2 runs: 2 s each on 4 vCPUs (AMD EPYC).", "Our DFT code, r²SCAN DFPT permittivity and Born charges with their ground state (2 atoms, 9×9×9 k-mesh, further k-points of its own for the field's response): 3 s on 4 vCPUs (AMD EPYC).", "Its runs, timed or not, include those on its reference."]}}